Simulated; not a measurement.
{"formula": "Mg3Rh2", "space_group": "I4/mmm", "property": "optical response and colour of a metal", "method": {"name": "r²SCAN", "program": "dft", "known_error": "In our tests on 21 metals, its reflectance near 633 nm missed the measured one by 4 percentage points in the median, but by 19 to 28 in copper, TiN and AuAl₂, and in an earlier test by 38 in VN."}, "notes": ["The spectrum is that of independent particles, without local fields or spin–orbit coupling. The free electrons' damping isn't calculated, but taken as 0.1 eV. The transitions between bands are smeared by 0.1 eV, and their lifetimes, which would smooth peaks and dips, are left out.", "A reflectance is a flat surface's at normal incidence, and the colour is that of its mirror reflection in daylight. They and ε are means over polarisations. The film is free-standing and has that mean ε, and the sunlight is AM1.5G. The sphere is far smaller than the wavelength, and a value for a range is a mean over photon energy.", "The lowest plasmon is taken as the first energy at which ε₁ rises through zero with an ε₂ under 2, or under 5 if that zero is sharp. The strongest peak of energy loss can lie far higher. Over 8 eV ε₁ often grazes zero, so the plasmon can be many eV wide, and another zero could have counted. Its energy hasn't been tested against measurement."], "structure": {"cell": {"a": 3.163, "c": 15.913}, "sites": [["Mg", "2a", 0, 0, 0], ["Mg", "4e", 0, 0, 0.185], ["Rh", "4e", 0, 0, 0.4012]], "relaxed_in": "r²SCAN", "starting_structure": "a guess, made by putting other elements into another crystal's structure, and relaxing or resizing it with learned potentials"}, "values": {"unscreened_plasma_energy_of_free_electrons_eV": 5.63, "least_unscreened_plasma_energy_over_polarisations_eV": 5.57, "polarisation_of_plasmon_and_onset": "none, as they are those of the mean ε", "lowest_plasmon_eV": 14.63, "interband_onset_eV": null, "reflectance_percent": {"450 nm": 51, "550 nm": 54, "633 nm": 56, "650 nm": 58}, "permittivity_at_633_nm": {"ε1": -5.0, "ε2": 13}, "interband_ε2": {"0.5 eV": 30, "0.75 eV": 30, "1 eV": 18, "1.25 eV": 18, "1.5 eV": 21, "2 eV": 12, "3 eV": 9.0, "5 eV": 5.0}, "plasmonic_quality_−ε1/ε2_at_633_nm": 0.4, "colour_CIELAB": {"L*": 78, "a*": 1, "b*": 3, "C*": 3}, "sunlight_absorbed_by_an_opaque_piece_percent": 38, "daylight_through_a_10_nm_film_percent": 33, "width_of_hyperbolic_range_eV": 0.0, "absorption_of_a_small_sphere_in_water_um2_per_um3": {"400 to 700 nm": 23, "700 to 1350 nm": 6.3}, "mean_interband_ε2_from_800_to_2500_nm": 24}, "ground_state": {"method": "r²SCAN", "program": "dft", "energy_above_hull_meV_per_atom": 0, "magnetic_order": "none"}, "notes_on_the_results": {"notes": ["The free electrons' plasma energy is 5.63 eV (5.6 across c and 5.7 along c). The mean ε₁ first rises through zero at 7.99 eV, but with an ε₂ of 2.1 that is too damped to count as a plasmon. With such a loss a zero counts only if its width is under a fifth of its energy, and this one's width is 2.53 eV. The lowest zero that is sharp, or has little loss, is the plasmon at 14.63 eV.", "Up to 8 eV, the mean ε₂ of the transitions between bands has local peaks of 38 at 0.6 eV and 21 at 1.4 eV. It is already over 1 at 0.3 eV, the lowest energy that is looked at, so no onset is given. A clear window, in which it stays under 1 just above the plasmon, is looked for only where the plasmon lies under 5 eV.", "At 633 nm, depending on the polarisation, it reflects 59% across c and 50% along c, a contrast of 9 points.", "The absorption of a small sphere of it in water has no strong, clear peak between 0.5 and 5 eV, but rises to 102 μm² per μm³ by 5 eV. The sphere's plasmon needs ε₁ near −3.5 and a small ε₂.", "From 3.71 eV to 4.15 eV, ε₁ is negative for one polarisation and positive for another, and that is the widest of several such stretches. But to count as hyperbolic it has to be larger in size than ε₂ in both, and no such range is 0.05 eV wide. Within that stretch it comes nearest at 4.00 eV, where ε is 1.5 + 7.6i across c and −5.0 + 6.2i along c."]}, "run_times": {"this_property": ["r²SCAN single point with independent-particle optics (5 atoms, 800 k-points, 35 empty bands, k·p interpolation between the k-points): 4.5 min on 4 vCPUs (AMD EPYC)."]}}